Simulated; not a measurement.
{"formula": "C4H6AgN3O5", "space_group": "Pnma", "property": "refractive index and optical absorption", "method": {"name": "r²SCAN+rVV10 by independent particles, moved to HSE06's gap, without excitons, local fields, phonons or spin–orbit coupling", "program": "dft", "known_error": "In our tests on 54 crystals with direct gaps over 1.2 eV, it missed the refractive index measured below the gap by 3% on average, while Abbe numbers were about a quarter too high, and absorption near the edge was often only half the measured."}, "notes": ["Local fields, which are strong in a molecule or a molecular ion, would lower the index most along its bonds, and can halve the birefringence, though they hardly changed a carbonate's.", "The remaining notes are on the crystal's structure and ground state.", "r²SCAN+rVV10 puts Cu's and Ag's filled d levels too high, so such a compound's gap is typically 0.6 to 1.1 eV too narrow, and can close."], "structure": {"cell": {"a": 9.543, "b": 14.534, "c": 5.227}, "sites": [["Ag", "4c", 0.0769, 0.25, 0.0021], ["C", "8d", 0.046, 0.051, 0.2802], ["C", "8d", 0.1171, 0.5369, 0.355], ["O", "4c", 0.121, 0.25, 0.5352], ["O", "4c", 0.3062, 0.25, 0.2933], ["O", "4c", 0.3279, 0.25, 0.7083], ["O", "8d", 0.0917, 0.0924, 0.0891], ["N", "4c", 0.2513, 0.25, 0.5141], ["N", "8d", 0.0629, 0.5801, 0.5842], ["H", "8d", 0.107, 0.641, 0.6378], ["H", "8d", 0.1059, 0.5841, 0.1932], ["H", "8d", 0.229, 0.5231, 0.3792]], "relaxed_in": "r²SCAN+rVV10", "starting_structure": "a measured one from the Crystallography Open Database"}, "values": {"refractive_index_at_long_wavelengths": 1.69, "electronic_permittivity": 2.85, "refractive_index_at_589_nm": 1.71, "refractive_index_at_589_nm_by_polarisation": {"along a": 1.75, "along b": 1.6, "along c": 1.77}, "birefringence_at_long_wavelengths": 0.158, "birefringence_at_589_nm": 0.171, "abbe_number": 42, "onset_of_direct_absorption_at_1_per_μm_eV": 4.48, "onset_above_band_gap_eV": 0.27, "onset_of_direct_absorption_at_10_per_μm_eV": 5.37, "direct_absorption_at_589_nm_per_μm": 0, "efficiency_of_an_ideal_solar_cell_0.5_μm_thick_by_direct_absorption_percent": 0.0}, "ground_state": {"method": "r²SCAN+rVV10", "program": "dft", "energy_above_hull_meV_per_atom": 371, "magnetic_order": "none"}, "notes_on_the_results": {"notes": ["Every transition is moved up by 1.49 eV, which makes the least direct gap 4.22 eV, as in HSE06. That is also its band gap, to within 0.02 eV.", "The transition across r²SCAN+rVV10's least direct gap, at Γ, is forbidden or nearly so: its Kane energy 2|p|²/m is under 0.01 eV. The first transition at that point whose mean Kane energy is 1 eV or more lies 2.26 eV higher.", "Some polarisation reaches 1 per μm at 4.43 eV, and each has done so by 5.11 eV. But they don't all reach it at once until 5.55 eV. By axis, it is first reached at 5.11 eV along a, 4.43 eV along b and 4.50 eV along c.", "Up to 11 eV, the mean ε₂, smoothed by 0.1 eV, has peaks of 0.64 at 5.4 eV, 4.7 at 7.3 eV and 1.5 at 10.3 eV.", "The onsets share the error of HSE06's gap. In our tests on crystals other than halides to which it gave 4 to 6 eV, HSE06 missed 14 measured band gaps by 0.4 eV on average, nearly always too narrow, and 28 edges of absorption by as much, either way."]}, "run_times": {"this_property": ["HSE06 single point with band energies (76 atoms, 20 k-points, bands at 6 k-points): 48 s on 32 vCPUs (AMD EPYC).", "r²SCAN+rVV10 single point with independent-particle optics (76 atoms, 30 k-points, 351 bands, k·p interpolation between the k-points): 69 s on 16 vCPUs (AMD EPYC).", "r²SCAN+rVV10 single point with independent-particle optics (76 atoms, 30 k-points, 1 k-point for the optics, 105 empty bands): 45 s on 16 vCPUs (AMD EPYC).", "Together these used 56 vCPU-minutes."]}}